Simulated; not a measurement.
{"material": "amorphous La₀.₈Hf₀.₂O₀.₉₇N₀.₄₂ on 4H-SiC", "family": "amorphous insulators on GaN and silicon carbide", "design": {"channel": "4H-SiC", "host": "La", "guest": "Hf", "share": 0.2, "nitrogen": 0.3}, "what": "one periodic stack of amorphous La₀.₈Hf₀.₂O₀.₉₇N₀.₄₂ and 4H-SiC(0001), with two interfaces", "formula": "Hf7La28C120H24N18O41Si120", "method": "Quenched from the melt with the learned potential PET-MAD, and partly relaxed in r²SCAN with the channel's inner planes held. The barriers use this stack's line-up, HSE06 edges for the channel, and dielectric-dependent PBE0 edges for the vibrating glass. The channel is two mirrored halves, whose backs are capped with hydrogen and face each other across a gap.", "check_against_measurements": {"summary": "Barriers for holes were compared with 18 photoemission values from three groups, mostly of simple oxides on GaN. A change of insulator within one group's values was 0.63 eV off, against 1.03 eV for predicting no change, but among the metal oxides alone it was hardly better than predicting no change. Barriers for electrons failed the same check (1.6 eV off, no better than no change), and oxynitrides, the interface's own dipole and the other properties are unchecked.", "properties": {"barrier for holes": {"bar": "missed, with an error in a change of 0.63 eV, where 0.5 was allowed and predicting no change gives 1.03", "least_change_taken_as_resolved": "0.65 eV"}}, "failed": {"barrier for electrons": "an error in a change of 1.63 eV, against a bar of 0.50 and 1.60 for predicting no change"}}, "known_limit": "Against 12 measured cases on GaN and SiC, ten of this method's conduction edges were within about 0.8 eV, as often high as low. MgO's was about 3 eV too low, and that of an oxide of Al and Ti 1.5 eV too high. So a change in the barrier for electrons between insulators was no better than predicting none.", "caveats": ["By our own rule, a cell is partly crystallised if its cations' strongest Bragg peak is over half a perfect crystal's. Glassy ones have 0.15 to 0.4 of it, and some lie between.", "The hybrid's gaps of these glasses can miss those of real films by about 2 eV either way. Silica's is 9.9 eV against a measured 8.9 (Afanas'ev and Stesmans, 2000), and MgO's barriers on GaN are 2.3 eV for holes and 0.1 for electrons, against a measured 1.2 and 2.8 (Supardan and colleagues, 2019)."], "quench_ps": 13.8, "partly_crystallised": false, "strongest_bragg_peak_of_the_cations": 0.455, "barriers_ev": {"electrons": 0.035, "holes": 0.192}, "r2scan_gap_at_one_k_point_ev": 0.865, "largest_force_left_ev_angstrom": 0.157, "structure_from_learned_potential": {"lattice_angstrom": [[9.228, 5.328, 0.0], [-9.228, 5.328, 0.0], [0.0, 0.0, 46.837]], "sites_fractional": [["Si", 0.001, 0.5011, 0.5844], ["Si", 0.165, 0.8305, 0.5769], ["Si", 0.9972, 0.001, 0.5881], ["Si", 0.1646, 0.3293, 0.5874], ["Si", 0.333, 0.6737, 0.5879], ["Si", 0.3206, 0.1564, 0.5863], ["Si", 0.4981, 0.5009, 0.5887], ["Si", 0.6618, 0.8372, 0.586], ["Si", 0.4968, 0.0002, 0.5866], ["Si", 0.6734, 0.3363, 0.5862], ["Si", 0.8333, 0.6631, 0.5851], ["Si", 0.836, 0.1685, 0.5752], ["C", 0.1666, 0.6656, 0.5703], ["C", 0.3311, 0.9988, 0.5711], ["C", 0.1612, 0.1638, 0.5723], ["C", 0.3314, 0.5007, 0.5742], ["C", 0.4981, 0.8355, 0.5718], ["C", 0.4966, 0.3291, 0.5746], ["C", 0.6657, 0.6678, 0.5735], ["C", 0.8333, 0.9983, 0.5714], ["C", 0.6667, 0.1669, 0.5713], ["C", 0.8338, 0.5005, 0.5705], ["C", 0.9982, 0.8349, 0.5726], ["C", 0.004, 0.3355, 0.5708], ["Si", 0.1671, 0.6662, 0.5303], ["Si", 0.3337, 0.0003, 0.5306], ["Si", 0.1658, 0.1666, 0.5319], ["Si", 0.3336, 0.5002, 0.5329], ["Si", 0.4994, 0.8331, 0.5319], ["Si", 0.4991, 0.3332, 0.5328], ["Si", 0.6651, 0.6659, 0.5324], ["Si", 0.8335, 0.999, 0.5307], ["Si", 0.6659, 0.1666, 0.5306], ["Si", 0.8328, 0.5, 0.5311], ["Si", 0.9991, 0.8339, 0.531], ["Si", 0.0017, 0.3344, 0.5304], ["C", 0.1667, 0.5, 0.518], ["C", 0.3333, 0.8333, 0.518], ["C", 0.1667, 1.0, 0.518], ["C", 0.3333, 0.3333, 0.518], ["C", 0.5, 0.6667, 0.518], ["C", 0.5, 0.1667, 0.518], ["C", 0.6667, 0.5, 0.518], ["C", 0.8333, 0.8333, 0.518], ["C", 0.6667, 1.0, 0.518], ["C", 0.8333, 0.3333, 0.518], ["C", 0.0, 0.6667, 0.518], ["C", 0.0, 0.1667, 0.518], ["Si", 0.1667, 0.5, 0.4776], ["Si", 0.3333, 0.8333, 0.4776], ["Si", 0.1667, 1.0, 0.4776], ["Si", 0.3333, 0.3333, 0.4776], ["Si", 0.5, 0.6667, 0.4776], ["Si", 0.5, 0.1667, 0.4776], ["Si", 0.6667, 0.5, 0.4776], ["Si", 0.8333, 0.8333, 0.4776], ["Si", 0.6667, 1.0, 0.4776], ["Si", 0.8333, 0.3333, 0.4776], ["Si", 0.0, 0.6667, 0.4776], ["Si", 0.0, 0.1667, 0.4776], ["C", 0.1667, 0.6667, 0.4641], ["C", 0.3333, 0.0, 0.4641], ["C", 0.1667, 0.1667, 0.4641], ["C", 0.3333, 0.5, 0.4641], ["C", 0.5, 0.8333, 0.4641], ["C", 0.5, 0.3333, 0.4641], ["C", 0.6667, 0.6667, 0.4641], ["C", 0.8333, 0.0, 0.4641], ["C", 0.6667, 0.1667, 0.4641], ["C", 0.8333, 0.5, 0.4641], ["C", 0.0, 0.8333, 0.4641], ["C", 0.0, 0.3333, 0.4641], ["Si", 0.1667, 0.6667, 0.4238], ["Si", 0.3333, 0.0, 0.4238], ["Si", 0.1667, 0.1667, 0.4238], ["Si", 0.3333, 0.5, 0.4238], ["Si", 0.5, 0.8333, 0.4238], ["Si", 0.5, 0.3333, 0.4238], ["Si", 0.6667, 0.6667, 0.4238], ["Si", 0.8333, 0.0, 0.4238], ["Si", 0.6667, 0.1667, 0.4238], ["Si", 0.8333, 0.5, 0.4238], ["Si", 0.0, 0.8333, 0.4238], ["Si", 0.0, 0.3333, 0.4238], ["C", 1.0, 0.5, 0.4105], ["C", 0.1667, 0.8333, 0.4105], ["C", 0.0, 0.0, 0.4105], ["C", 0.1667, 0.3333, 0.4105], ["C", 0.3333, 0.6667, 0.4105], ["C", 0.3333, 0.1667, 0.4105], ["C", 0.5, 0.5, 0.4105], ["C", 0.6667, 0.8333, 0.4105], ["C", 0.5, 1.0, 0.4105], ["C", 0.6667, 0.3333, 0.4105], ["C", 0.8333, 0.6667, 0.4105], ["C", 0.8333, 0.1667, 0.4105], ["Si", 1.0, 0.5, 0.3701], ["Si", 0.1667, 0.8333, 0.3701], ["Si", 0.0, 0.0, 0.3701], ["Si", 0.1667, 0.3333, 0.3701], ["Si", 0.3333, 0.6667, 0.3701], ["Si", 0.3333, 0.1667, 0.3701], ["Si", 0.5, 0.5, 0.3701], ["Si", 0.6667, 0.8333, 0.3701], ["Si", 0.5, 1.0, 0.3701], ["Si", 0.6667, 0.3333, 0.3701], ["Si", 0.8333, 0.6667, 0.3701], ["Si", 0.8333, 0.1667, 0.3701], ["C", 0.1667, 0.6667, 0.3566], ["C", 0.3333, 0.0, 0.3566], ["C", 0.1667, 0.1667, 0.3566], ["C", 0.3333, 0.5, 0.3566], ["C", 0.5, 0.8333, 0.3566], ["C", 0.5, 0.3333, 0.3566], ["C", 0.6667, 0.6667, 0.3566], ["C", 0.8333, 0.0, 0.3566], ["C", 0.6667, 0.1667, 0.3566], ["C", 0.8333, 0.5, 0.3566], ["C", 0.0, 0.8333, 0.3566], ["C", 0.0, 0.3333, 0.3566], ["H", 0.1667, 0.6667, 0.3338], ["H", 0.3333, 0.0, 0.3338], ["H", 0.1667, 0.1667, 0.3338], ["H", 0.3333, 0.5, 0.3338], ["H", 0.5, 0.8333, 0.3338], ["H", 0.5, 0.3333, 0.3338], ["H", 0.6667, 0.6667, 0.3338], ["H", 0.8333, 0.0, 0.3338], ["H", 0.6667, 0.1667, 0.3338], ["H", 0.8333, 0.5, 0.3338], ["H", 0.0, 0.8333, 0.3338], ["H", 0.0, 0.3333, 0.3338], ["Si", 0.9767, 0.4805, 0.0052], ["Si", 0.1687, 0.8288, 0.9955], ["Si", 0.0024, 0.0076, 0.9994], ["Si", 0.1647, 0.3351, 0.9982], ["Si", 0.3319, 0.6596, 0.9998], ["Si", 0.3357, 0.1688, 0.9968], ["Si", 0.509, 0.505, 0.9984], ["Si", 0.6636, 0.8408, 0.0005], ["Si", 0.5017, 0.0075, 0.9993], ["Si", 0.6861, 0.3361, 0.002], ["Si", 0.8367, 0.6754, 0.999], ["Si", 0.8325, 0.1892, 0.0018], ["C", 0.1582, 0.6561, 0.0112], ["C", 0.3314, 0.9996, 0.0115], ["C", 0.1706, 0.1714, 0.0123], ["C", 0.3369, 0.4972, 0.0127], ["C", 0.4942, 0.8345, 0.0127], ["C", 0.5082, 0.3349, 0.0104], ["C", 0.67, 0.6747, 0.0129], ["C", 0.8333, 0.0104, 0.0116], ["C", 0.6617, 0.164, 0.0164], ["C", 0.8309, 0.5113, 0.0161], ["C", 0.0044, 0.8386, 0.0117], ["C", 0.0042, 0.3329, 0.0166], ["Si", 0.1652, 0.6651, 0.0532], ["Si", 0.3324, 0.9999, 0.0526], ["Si", 0.1678, 0.1676, 0.053], ["Si", 0.3339, 0.4991, 0.0532], ["Si", 0.4987, 0.8334, 0.0535], ["Si", 0.5013, 0.3331, 0.0527], ["Si", 0.6672, 0.668, 0.0534], ["Si", 0.8336, 0.0024, 0.0533], ["Si", 0.6652, 0.1655, 0.0553], ["Si", 0.8326, 0.5026, 0.0554], ["Si", 0.0015, 0.8346, 0.0528], ["Si", 0.0013, 0.3327, 0.0555], ["C", 0.1667, 0.5, 0.0671], ["C", 0.3333, 0.8333, 0.0671], ["C", 0.1667, 1.0, 0.0671], ["C", 0.3333, 0.3333, 0.0671], ["C", 0.5, 0.6667, 0.0671], ["C", 0.5, 0.1667, 0.0671], ["C", 0.6667, 0.5, 0.0671], ["C", 0.8333, 0.8333, 0.0671], ["C", 0.6667, 1.0, 0.0671], ["C", 0.8333, 0.3333, 0.0671], ["C", 0.0, 0.6667, 0.0671], ["C", 0.0, 0.1667, 0.0671], ["Si", 0.1667, 0.5, 0.1075], ["Si", 0.3333, 0.8333, 0.1075], ["Si", 0.1667, 1.0, 0.1075], ["Si", 0.3333, 0.3333, 0.1075], ["Si", 0.5, 0.6667, 0.1075], ["Si", 0.5, 0.1667, 0.1075], ["Si", 0.6667, 0.5, 0.1075], ["Si", 0.8333, 0.8333, 0.1075], ["Si", 0.6667, 1.0, 0.1075], ["Si", 0.8333, 0.3333, 0.1075], ["Si", 0.0, 0.6667, 0.1075], ["Si", 0.0, 0.1667, 0.1075], ["C", 0.1667, 0.6667, 0.121], ["C", 0.3333, 0.0, 0.121], ["C", 0.1667, 0.1667, 0.121], ["C", 0.3333, 0.5, 0.121], ["C", 0.5, 0.8333, 0.121], ["C", 0.5, 0.3333, 0.121], ["C", 0.6667, 0.6667, 0.121], ["C", 0.8333, 0.0, 0.121], ["C", 0.6667, 0.1667, 0.121], ["C", 0.8333, 0.5, 0.121], ["C", 0.0, 0.8333, 0.121], ["C", 0.0, 0.3333, 0.121], ["Si", 0.1667, 0.6667, 0.1613], ["Si", 0.3333, 0.0, 0.1613], ["Si", 0.1667, 0.1667, 0.1613], ["Si", 0.3333, 0.5, 0.1613], ["Si", 0.5, 0.8333, 0.1613], ["Si", 0.5, 0.3333, 0.1613], ["Si", 0.6667, 0.6667, 0.1613], ["Si", 0.8333, 0.0, 0.1613], ["Si", 0.6667, 0.1667, 0.1613], ["Si", 0.8333, 0.5, 0.1613], ["Si", 0.0, 0.8333, 0.1613], ["Si", 0.0, 0.3333, 0.1613], ["C", 1.0, 0.5, 0.1746], ["C", 0.1667, 0.8333, 0.1746], ["C", 0.0, 0.0, 0.1746], ["C", 0.1667, 0.3333, 0.1746], ["C", 0.3333, 0.6667, 0.1746], ["C", 0.3333, 0.1667, 0.1746], ["C", 0.5, 0.5, 0.1746], ["C", 0.6667, 0.8333, 0.1746], ["C", 0.5, 1.0, 0.1746], ["C", 0.6667, 0.3333, 0.1746], ["C", 0.8333, 0.6667, 0.1746], ["C", 0.8333, 0.1667, 0.1746], ["Si", 1.0, 0.5, 0.215], ["Si", 0.1667, 0.8333, 0.215], ["Si", 0.0, 0.0, 0.215], ["Si", 0.1667, 0.3333, 0.215], ["Si", 0.3333, 0.6667, 0.215], ["Si", 0.3333, 0.1667, 0.215], ["Si", 0.5, 0.5, 0.215], ["Si", 0.6667, 0.8333, 0.215], ["Si", 0.5, 1.0, 0.215], ["Si", 0.6667, 0.3333, 0.215], ["Si", 0.8333, 0.6667, 0.215], ["Si", 0.8333, 0.1667, 0.215], ["C", 0.1667, 0.6667, 0.2285], ["C", 0.3333, 0.0, 0.2285], ["C", 0.1667, 0.1667, 0.2285], ["C", 0.3333, 0.5, 0.2285], ["C", 0.5, 0.8333, 0.2285], ["C", 0.5, 0.3333, 0.2285], ["C", 0.6667, 0.6667, 0.2285], ["C", 0.8333, 0.0, 0.2285], ["C", 0.6667, 0.1667, 0.2285], ["C", 0.8333, 0.5, 0.2285], ["C", 0.0, 0.8333, 0.2285], ["C", 0.0, 0.3333, 0.2285], ["H", 0.1667, 0.6667, 0.2513], ["H", 0.3333, 0.0, 0.2513], ["H", 0.1667, 0.1667, 0.2513], ["H", 0.3333, 0.5, 0.2513], ["H", 0.5, 0.8333, 0.2513], ["H", 0.5, 0.3333, 0.2513], ["H", 0.6667, 0.6667, 0.2513], ["H", 0.8333, 0.0, 0.2513], ["H", 0.6667, 0.1667, 0.2513], ["H", 0.8333, 0.5, 0.2513], ["H", 0.0, 0.8333, 0.2513], ["H", 0.0, 0.3333, 0.2513], ["La", 0.4534, 0.0701, 0.8656], ["N", 0.9451, 0.7612, 0.7439], ["N", 0.8212, 0.0415, 0.6796], ["O", 0.159, 0.9353, 0.7921], ["O", 0.5024, 0.4991, 0.6238], ["La", 0.891, 0.2837, 0.7126], ["La", 0.4036, 0.2455, 0.8032], ["O", 0.6592, 0.3063, 0.8812], ["O", 0.407, 0.2739, 0.6923], ["N", 0.1802, 0.8107, 0.9595], ["La", 0.6874, 0.2324, 0.9269], ["N", 0.2597, 0.6359, 0.7821], ["O", 0.5271, 0.5182, 0.9637], ["La", 0.4894, 0.1484, 0.722], ["La", 0.5008, 0.6167, 0.7888], ["O", 0.8475, 0.6605, 0.6197], ["O", 0.5471, 0.1261, 0.8123], ["La", 0.7766, 0.781, 0.6524], ["O", 0.9765, 0.9908, 0.6227], ["O", 0.8734, 0.3392, 0.6672], ["N", 0.3678, 0.8343, 0.8445], ["La", 0.8294, 0.9113, 0.7419], ["O", 0.9238, 0.0174, 0.8474], ["La", 0.0787, 0.5317, 0.9458], ["O", 0.6072, 0.0171, 0.9009], ["La", 0.167, 0.9871, 0.9312], ["O", 0.3363, 0.1584, 0.7563], ["O", 0.9176, 0.2911, 0.9191], ["La", 0.3235, 0.8666, 0.6525], ["N", 0.4995, 0.0283, 0.6216], ["La", 0.8349, 0.5143, 0.7664], ["O", 0.4106, 0.731, 0.6877], ["Hf", 0.8669, 0.5017, 0.6457], ["N", 0.1344, 0.3384, 0.9621], ["O", 0.6225, 0.9896, 0.736], ["O", 0.9976, 0.0129, 0.9645], ["La", 0.501, 0.5335, 0.7001], ["O", 0.0026, 0.8682, 0.6783], ["La", 0.2, 0.2876, 0.7479], ["O", 0.9366, 0.1746, 0.7534], ["O", 0.2891, 0.1262, 0.6206], ["La", 0.1381, 0.2332, 0.8573], ["N", 0.2278, 0.3402, 0.8014], ["Hf", 0.7457, 0.7721, 0.9396], ["N", 0.1729, 0.2282, 0.9078], ["La", 0.778, 0.4334, 0.8398], ["O", 0.678, 0.769, 0.7036], ["O", 0.6545, 0.8468, 0.9654], ["N", 0.9005, 0.3832, 0.7995], ["N", 0.0159, 0.503, 0.6193], ["La", 0.4875, 0.2889, 0.6449], ["Hf", 0.1217, 0.4571, 0.806], ["La", 0.7378, 0.1288, 0.6385], ["O", 0.2835, 0.9093, 0.8995], ["O", 0.2415, 0.6016, 0.9103], ["O", 0.5911, 0.6997, 0.9099], ["N", 0.8726, 0.943, 0.9142], ["La", 0.7515, 0.1405, 0.7844], ["Hf", 0.6085, 0.9165, 0.6972], ["N", 0.7301, 0.8444, 0.7894], ["O", 0.3331, 0.1714, 0.9619], ["O", 0.6336, 0.4733, 0.8034], ["O", 0.3072, 0.163, 0.8475], ["La", 0.0747, 0.1008, 0.6711], ["O", 0.3288, 0.6427, 0.9648], ["Hf", 0.954, 0.6827, 0.7009], ["Hf", 0.149, 0.9386, 0.7487], ["N", 0.4243, 0.5326, 0.7439], ["La", 0.3497, 0.875, 0.7992], ["N", 0.7003, 0.3429, 0.6219], ["O", 0.5331, 0.039, 0.9647], ["O", 0.6713, 0.8658, 0.6201], ["O", 0.0795, 0.6503, 0.6726], ["Hf", 0.0018, 0.1678, 0.9326], ["La", 0.2473, 0.6386, 0.7299], ["O", 0.0892, 0.0584, 0.725], ["O", 0.8358, 0.6733, 0.9636], ["La", 0.1685, 0.685, 0.8693], ["La", 0.3537, 0.4512, 0.9298], ["O", 0.1166, 0.4619, 0.8483], ["N", 0.3239, 0.6986, 0.6229], ["O", 0.9423, 0.6719, 0.8429], ["O", 0.1476, 0.3096, 0.622], ["N", 0.765, 0.5616, 0.6805], ["N", 0.8297, 0.3389, 0.9764], ["La", 0.4191, 0.8401, 0.9329], ["La", 0.7167, 0.9045, 0.878], ["O", 0.7072, 0.2846, 0.7474], ["O", 0.2823, 0.8888, 0.7291], ["O", 0.9868, 0.5319, 0.7275], ["O", 0.5426, 0.0519, 0.6796], ["La", 0.9318, 0.8569, 0.8159], ["La", 0.1778, 0.4979, 0.6519], ["O", 0.1514, 0.3839, 0.704]]}, "structure_after_r2scan": {"lattice_angstrom": [[9.228, 5.328, 0.0], [-9.228, 5.328, 0.0], [0.0, 0.0, 46.837]], "sites_fractional": [["Si", 0.0035, 0.5036, 0.5845], ["Si", 0.1647, 0.829, 0.5769], ["Si", 0.9976, 0.9997, 0.588], ["Si", 0.1639, 0.3276, 0.5873], ["Si", 0.3346, 0.6722, 0.5881], ["Si", 0.3206, 0.1559, 0.5864], ["Si", 0.4983, 0.4966, 0.5893], ["Si", 0.6615, 0.8349, 0.586], ["Si", 0.4971, 0.9995, 0.5865], ["Si", 0.6757, 0.3344, 0.5861], ["Si", 0.8331, 0.6614, 0.5852], ["Si", 0.8353, 0.1678, 0.5747], ["C", 0.1689, 0.666, 0.5699], ["C", 0.3307, 0.9979, 0.5711], ["C", 0.1615, 0.163, 0.5722], ["C", 0.332, 0.4988, 0.5745], ["C", 0.4986, 0.8344, 0.5717], ["C", 0.4978, 0.3273, 0.5746], ["C", 0.6654, 0.666, 0.5738], ["C", 0.8333, 0.998, 0.5716], ["C", 0.6662, 0.1651, 0.5708], ["C", 0.8347, 0.5, 0.5705], ["C", 0.9978, 0.8333, 0.5725], ["C", 0.003, 0.3348, 0.5711], ["Si", 0.1676, 0.6664, 0.5304], ["Si", 0.3334, 0.9996, 0.5307], ["Si", 0.166, 0.1664, 0.532], ["Si", 0.3339, 0.4998, 0.5332], ["Si", 0.4992, 0.8327, 0.532], ["Si", 0.4993, 0.3328, 0.533], ["Si", 0.6647, 0.6652, 0.5326], ["Si", 0.8335, 0.9989, 0.5307], ["Si", 0.6657, 0.166, 0.5305], ["Si", 0.8329, 0.5, 0.5312], ["Si", 0.9994, 0.8337, 0.5311], ["Si", 0.0015, 0.3346, 0.5305], ["C", 0.1667, 0.5, 0.518], ["C", 0.3333, 0.8333, 0.518], ["C", 0.1667, 1.0, 0.518], ["C", 0.3333, 0.3333, 0.518], ["C", 0.5, 0.6667, 0.518], ["C", 0.5, 0.1667, 0.518], ["C", 0.6667, 0.5, 0.518], ["C", 0.8333, 0.8333, 0.518], ["C", 0.6667, 1.0, 0.518], ["C", 0.8333, 0.3333, 0.518], ["C", 0.0, 0.6667, 0.518], ["C", 0.0, 0.1667, 0.518], ["Si", 0.1667, 0.5, 0.4776], ["Si", 0.3333, 0.8333, 0.4776], ["Si", 0.1667, 1.0, 0.4776], ["Si", 0.3333, 0.3333, 0.4776], ["Si", 0.5, 0.6667, 0.4776], ["Si", 0.5, 0.1667, 0.4776], ["Si", 0.6667, 0.5, 0.4776], ["Si", 0.8333, 0.8333, 0.4776], ["Si", 0.6667, 1.0, 0.4776], ["Si", 0.8333, 0.3333, 0.4776], ["Si", 0.0, 0.6667, 0.4776], ["Si", 0.0, 0.1667, 0.4776], ["C", 0.1667, 0.6667, 0.4641], ["C", 0.3333, 0.0, 0.4641], ["C", 0.1667, 0.1667, 0.4641], ["C", 0.3333, 0.5, 0.4641], ["C", 0.5, 0.8333, 0.4641], ["C", 0.5, 0.3333, 0.4641], ["C", 0.6667, 0.6667, 0.4641], ["C", 0.8333, 0.0, 0.4641], ["C", 0.6667, 0.1667, 0.4641], ["C", 0.8333, 0.5, 0.4641], ["C", 0.0, 0.8333, 0.4641], ["C", 0.0, 0.3333, 0.4641], ["Si", 0.1667, 0.6667, 0.4238], ["Si", 0.3333, 0.0, 0.4238], ["Si", 0.1667, 0.1667, 0.4238], ["Si", 0.3333, 0.5, 0.4238], ["Si", 0.5, 0.8333, 0.4238], ["Si", 0.5, 0.3333, 0.4238], ["Si", 0.6667, 0.6667, 0.4238], ["Si", 0.8333, 0.0, 0.4238], ["Si", 0.6667, 0.1667, 0.4238], ["Si", 0.8333, 0.5, 0.4238], ["Si", 0.0, 0.8333, 0.4238], ["Si", 0.0, 0.3333, 0.4238], ["C", 1.0, 0.5, 0.4105], ["C", 0.1667, 0.8333, 0.4105], ["C", 0.0, 0.0, 0.4105], ["C", 0.1667, 0.3333, 0.4105], ["C", 0.3333, 0.6667, 0.4105], ["C", 0.3333, 0.1667, 0.4105], ["C", 0.5, 0.5, 0.4105], ["C", 0.6667, 0.8333, 0.4105], ["C", 0.5, 1.0, 0.4105], ["C", 0.6667, 0.3333, 0.4105], ["C", 0.8333, 0.6667, 0.4105], ["C", 0.8333, 0.1667, 0.4105], ["Si", 1.0, 0.5, 0.3701], ["Si", 0.1667, 0.8333, 0.3701], ["Si", 0.0, 0.0, 0.3701], ["Si", 0.1667, 0.3333, 0.3701], ["Si", 0.3333, 0.6667, 0.3701], ["Si", 0.3333, 0.1667, 0.3701], ["Si", 0.5, 0.5, 0.3701], ["Si", 0.6667, 0.8333, 0.3701], ["Si", 0.5, 1.0, 0.3701], ["Si", 0.6667, 0.3333, 0.3701], ["Si", 0.8333, 0.6667, 0.3701], ["Si", 0.8333, 0.1667, 0.3701], ["C", 0.1667, 0.6667, 0.3566], ["C", 0.3333, 0.0, 0.3566], ["C", 0.1667, 0.1667, 0.3566], ["C", 0.3333, 0.5, 0.3566], ["C", 0.5, 0.8333, 0.3566], ["C", 0.5, 0.3333, 0.3566], ["C", 0.6667, 0.6667, 0.3566], ["C", 0.8333, 0.0, 0.3566], ["C", 0.6667, 0.1667, 0.3566], ["C", 0.8333, 0.5, 0.3566], ["C", 0.0, 0.8333, 0.3566], ["C", 0.0, 0.3333, 0.3566], ["H", 0.1667, 0.6667, 0.3338], ["H", 0.3333, 0.0, 0.3338], ["H", 0.1667, 0.1667, 0.3338], ["H", 0.3333, 0.5, 0.3338], ["H", 0.5, 0.8333, 0.3338], ["H", 0.5, 0.3333, 0.3338], ["H", 0.6667, 0.6667, 0.3338], ["H", 0.8333, 0.0, 0.3338], ["H", 0.6667, 0.1667, 0.3338], ["H", 0.8333, 0.5, 0.3338], ["H", 0.0, 0.8333, 0.3338], ["H", 0.0, 0.3333, 0.3338], ["Si", 0.9784, 0.4812, 0.0057], ["Si", 0.1687, 0.8273, 0.9959], ["Si", 0.0032, 0.0062, 0.9996], ["Si", 0.1639, 0.3334, 0.9985], ["Si", 0.3321, 0.6588, 1.0], ["Si", 0.335, 0.1678, 0.9968], ["Si", 0.5089, 0.5046, 0.9985], ["Si", 0.664, 0.8399, 0.0006], ["Si", 0.5017, 0.0064, 0.9994], ["Si", 0.6858, 0.3348, 0.0021], ["Si", 0.8364, 0.6733, 0.9994], ["Si", 0.8324, 0.1882, 0.0021], ["C", 0.1597, 0.6565, 0.0117], ["C", 0.3318, 0.9992, 0.0116], ["C", 0.1703, 0.1703, 0.0126], ["C", 0.3367, 0.4964, 0.0128], ["C", 0.495, 0.834, 0.0128], ["C", 0.5076, 0.3342, 0.0105], ["C", 0.6699, 0.6738, 0.0131], ["C", 0.8337, 0.0091, 0.0117], ["C", 0.6611, 0.1627, 0.0165], ["C", 0.8309, 0.5099, 0.0161], ["C", 0.0042, 0.8371, 0.0119], ["C", 0.0042, 0.3325, 0.0167], ["Si", 0.1648, 0.6645, 0.0533], ["Si", 0.3323, 0.9998, 0.0524], ["Si", 0.1679, 0.1675, 0.0529], ["Si", 0.3339, 0.4987, 0.0532], ["Si", 0.4987, 0.8333, 0.0534], ["Si", 0.5014, 0.3328, 0.0526], ["Si", 0.6673, 0.668, 0.0534], ["Si", 0.8336, 0.0026, 0.0532], ["Si", 0.6648, 0.1651, 0.0552], ["Si", 0.8325, 0.5025, 0.0553], ["Si", 0.0015, 0.8344, 0.0527], ["Si", 0.0015, 0.3326, 0.0555], ["C", 0.1667, 0.5, 0.0671], ["C", 0.3333, 0.8333, 0.0671], ["C", 0.1667, 1.0, 0.0671], ["C", 0.3333, 0.3333, 0.0671], ["C", 0.5, 0.6667, 0.0671], ["C", 0.5, 0.1667, 0.0671], ["C", 0.6667, 0.5, 0.0671], ["C", 0.8333, 0.8333, 0.0671], ["C", 0.6667, 1.0, 0.0671], ["C", 0.8333, 0.3333, 0.0671], ["C", 0.0, 0.6667, 0.0671], ["C", 0.0, 0.1667, 0.0671], ["Si", 0.1667, 0.5, 0.1075], ["Si", 0.3333, 0.8333, 0.1075], ["Si", 0.1667, 1.0, 0.1075], ["Si", 0.3333, 0.3333, 0.1075], ["Si", 0.5, 0.6667, 0.1075], ["Si", 0.5, 0.1667, 0.1075], ["Si", 0.6667, 0.5, 0.1075], ["Si", 0.8333, 0.8333, 0.1075], ["Si", 0.6667, 1.0, 0.1075], ["Si", 0.8333, 0.3333, 0.1075], ["Si", 0.0, 0.6667, 0.1075], ["Si", 0.0, 0.1667, 0.1075], ["C", 0.1667, 0.6667, 0.121], ["C", 0.3333, 0.0, 0.121], ["C", 0.1667, 0.1667, 0.121], ["C", 0.3333, 0.5, 0.121], ["C", 0.5, 0.8333, 0.121], ["C", 0.5, 0.3333, 0.121], ["C", 0.6667, 0.6667, 0.121], ["C", 0.8333, 0.0, 0.121], ["C", 0.6667, 0.1667, 0.121], ["C", 0.8333, 0.5, 0.121], ["C", 0.0, 0.8333, 0.121], ["C", 0.0, 0.3333, 0.121], ["Si", 0.1667, 0.6667, 0.1613], ["Si", 0.3333, 0.0, 0.1613], ["Si", 0.1667, 0.1667, 0.1613], ["Si", 0.3333, 0.5, 0.1613], ["Si", 0.5, 0.8333, 0.1613], ["Si", 0.5, 0.3333, 0.1613], ["Si", 0.6667, 0.6667, 0.1613], ["Si", 0.8333, 0.0, 0.1613], ["Si", 0.6667, 0.1667, 0.1613], ["Si", 0.8333, 0.5, 0.1613], ["Si", 0.0, 0.8333, 0.1613], ["Si", 0.0, 0.3333, 0.1613], ["C", 1.0, 0.5, 0.1746], ["C", 0.1667, 0.8333, 0.1746], ["C", 0.0, 0.0, 0.1746], ["C", 0.1667, 0.3333, 0.1746], ["C", 0.3333, 0.6667, 0.1746], ["C", 0.3333, 0.1667, 0.1746], ["C", 0.5, 0.5, 0.1746], ["C", 0.6667, 0.8333, 0.1746], ["C", 0.5, 1.0, 0.1746], ["C", 0.6667, 0.3333, 0.1746], ["C", 0.8333, 0.6667, 0.1746], ["C", 0.8333, 0.1667, 0.1746], ["Si", 1.0, 0.5, 0.215], ["Si", 0.1667, 0.8333, 0.215], ["Si", 0.0, 0.0, 0.215], ["Si", 0.1667, 0.3333, 0.215], ["Si", 0.3333, 0.6667, 0.215], ["Si", 0.3333, 0.1667, 0.215], ["Si", 0.5, 0.5, 0.215], ["Si", 0.6667, 0.8333, 0.215], ["Si", 0.5, 1.0, 0.215], ["Si", 0.6667, 0.3333, 0.215], ["Si", 0.8333, 0.6667, 0.215], ["Si", 0.8333, 0.1667, 0.215], ["C", 0.1667, 0.6667, 0.2285], ["C", 0.3333, 0.0, 0.2285], ["C", 0.1667, 0.1667, 0.2285], ["C", 0.3333, 0.5, 0.2285], ["C", 0.5, 0.8333, 0.2285], ["C", 0.5, 0.3333, 0.2285], ["C", 0.6667, 0.6667, 0.2285], ["C", 0.8333, 0.0, 0.2285], ["C", 0.6667, 0.1667, 0.2285], ["C", 0.8333, 0.5, 0.2285], ["C", 0.0, 0.8333, 0.2285], ["C", 0.0, 0.3333, 0.2285], ["H", 0.1667, 0.6667, 0.2513], ["H", 0.3333, 0.0, 0.2513], ["H", 0.1667, 0.1667, 0.2513], ["H", 0.3333, 0.5, 0.2513], ["H", 0.5, 0.8333, 0.2513], ["H", 0.5, 0.3333, 0.2513], ["H", 0.6667, 0.6667, 0.2513], ["H", 0.8333, 0.0, 0.2513], ["H", 0.6667, 0.1667, 0.2513], ["H", 0.8333, 0.5, 0.2513], ["H", 0.0, 0.8333, 0.2513], ["H", 0.0, 0.3333, 0.2513], ["La", 0.4568, 0.063, 0.8651], ["N", 0.94, 0.7492, 0.7431], ["N", 0.8187, 0.0323, 0.6805], ["O", 0.1446, 0.9024, 0.7928], ["O", 0.5032, 0.4876, 0.6241], ["La", 0.889, 0.2764, 0.7112], ["La", 0.4185, 0.253, 0.8033], ["O", 0.6599, 0.2994, 0.8818], ["O", 0.3886, 0.248, 0.6909], ["N", 0.1781, 0.805, 0.9599], ["La", 0.6884, 0.225, 0.9269], ["N", 0.2695, 0.6279, 0.781], ["O", 0.5299, 0.5213, 0.9639], ["La", 0.4826, 0.1342, 0.7228], ["La", 0.5126, 0.6198, 0.7875], ["O", 0.8471, 0.6558, 0.6198], ["O", 0.5542, 0.1263, 0.8138], ["La", 0.773, 0.7715, 0.6526], ["O", 0.9758, 0.9872, 0.6225], ["O", 0.8946, 0.3364, 0.6644], ["N", 0.3641, 0.8282, 0.8433], ["La", 0.8309, 0.9018, 0.7386], ["O", 0.9275, 0.0028, 0.8474], ["La", 0.0771, 0.5296, 0.9456], ["O", 0.6065, 0.0108, 0.9008], ["La", 0.1664, 0.9793, 0.9314], ["O", 0.3328, 0.1377, 0.7588], ["O", 0.9173, 0.2827, 0.9191], ["La", 0.3228, 0.8596, 0.6515], ["N", 0.5016, 0.0305, 0.6215], ["La", 0.833, 0.5025, 0.7662], ["O", 0.4035, 0.7269, 0.6875], ["Hf", 0.8708, 0.4961, 0.6449], ["N", 0.1319, 0.3352, 0.9624], ["O", 0.6112, 0.9739, 0.7357], ["O", 0.0023, 0.0134, 0.9649], ["La", 0.4941, 0.5149, 0.6996], ["O", 0.9975, 0.86, 0.6785], ["La", 0.1996, 0.2754, 0.7482], ["O", 0.9339, 0.1663, 0.7508], ["O", 0.2881, 0.1257, 0.6207], ["La", 0.14, 0.2224, 0.8567], ["N", 0.2202, 0.322, 0.8014], ["Hf", 0.7355, 0.7573, 0.9404], ["N", 0.1713, 0.2195, 0.9083], ["La", 0.7861, 0.4215, 0.8407], ["O", 0.6674, 0.7558, 0.7015], ["O", 0.6555, 0.8458, 0.9654], ["N", 0.9072, 0.3745, 0.799], ["N", 0.0298, 0.5196, 0.619], ["La", 0.4931, 0.2698, 0.6452], ["Hf", 0.1286, 0.4504, 0.8057], ["La", 0.7441, 0.1182, 0.6388], ["O", 0.287, 0.9045, 0.8996], ["O", 0.2402, 0.5948, 0.9107], ["O", 0.5829, 0.6884, 0.9105], ["N", 0.8679, 0.9298, 0.9156], ["La", 0.7557, 0.1268, 0.7836], ["Hf", 0.6012, 0.9066, 0.6969], ["N", 0.7351, 0.8478, 0.7876], ["O", 0.3315, 0.1695, 0.962], ["O", 0.6533, 0.4835, 0.8057], ["O", 0.3217, 0.1695, 0.8469], ["La", 0.0836, 0.0957, 0.6701], ["O", 0.3278, 0.6393, 0.9652], ["Hf", 0.9543, 0.6732, 0.7008], ["Hf", 0.1444, 0.9232, 0.7498], ["N", 0.4416, 0.5084, 0.7445], ["La", 0.3549, 0.8695, 0.7982], ["N", 0.7078, 0.3368, 0.6216], ["O", 0.5323, 0.0359, 0.9647], ["O", 0.6724, 0.8625, 0.6201], ["O", 0.0875, 0.6485, 0.6736], ["Hf", 0.0025, 0.1623, 0.9332], ["La", 0.243, 0.6294, 0.7288], ["O", 0.0899, 0.0466, 0.7262], ["O", 0.8347, 0.6678, 0.964], ["La", 0.1706, 0.6776, 0.8689], ["La", 0.3512, 0.445, 0.9302], ["O", 0.1226, 0.4529, 0.8479], ["N", 0.3322, 0.6957, 0.6234], ["O", 0.9455, 0.6595, 0.8462], ["O", 0.1418, 0.3054, 0.6217], ["N", 0.7664, 0.5464, 0.6804], ["N", 0.8297, 0.3365, 0.9771], ["La", 0.421, 0.8335, 0.9329], ["La", 0.7205, 0.8977, 0.8789], ["O", 0.702, 0.2737, 0.7466], ["O", 0.2751, 0.8743, 0.7295], ["O", 0.9879, 0.5234, 0.7272], ["O", 0.5482, 0.0522, 0.6795], ["La", 0.9229, 0.8346, 0.8164], ["La", 0.1807, 0.4931, 0.652], ["O", 0.1591, 0.3822, 0.7039]]}, "definitions": "The barrier for holes is the channel's valence edge less the insulator's, and that for electrons is the insulator's conduction edge less the channel's. By our own rule, the glass's valence edge passes over one filled level for every 20 anions, which in oxides usually puts it 0.2 to 0.7 eV under the highest, and with nitrogen can put it further. Its conduction edge passes over up to as many empty levels that are spread over fewer than ten atoms.", "run_times": ["r²SCAN and HSE06 on the channel's crystal (8 atoms): 8 s on 16 vCPUs (Intel Xeon).", "melt, quench and vibrations of the glass with PET-MAD, 6 runs (96 atoms): 1,266 to 2,135 s each on 4 vCPUs (AMD EPYC).", "r²SCAN relaxation of the glass in the DFT code, 6 runs (96 atoms): 408 to 1,377 s each on 16 vCPUs (Intel Xeon).", "levels of the glass in the DFT code, once with HSE06 and twice with dielectric-dependent PBE0, 6 runs (96 atoms): 496 to 1,705 s each on 16 vCPUs (Intel Xeon).", "melt and quench of the insulator on the channel with PET-MAD, 10 runs (262 atoms): 794 to 2,759 s each on 16 vCPUs (AMD EPYC, Intel Xeon).", "r²SCAN relaxation of the stack in the DFT code, 10 runs (358 atoms): 247 to 1,007 s each on 16 vCPUs (Intel Xeon)."]}